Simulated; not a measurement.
{"case": "Zr in place of Ga at the interface of Pt(110) on β-Ga₂O₃(100)", "method": "The results below are calculated by density functional theory, and not measured. Each follows the name of its functional. The learned potential PET-MAD relaxed 67 starting structures. From its lowest, undistorted sites and displacements of the best, r²SCAN in our DFT code (PAW, 500 eV, Gaussian smearing of 0.1 eV) relaxed 8 to 0.02 eV/Å on a shifted 4×3 k-mesh, and gave the listed sites' values on 7×5. The slab has a dipole correction. Its two ends are held, at the distance that PET-MAD's relaxation or else the clean cell gave, unless r²SCAN's stress across it was over 0.3 GPa and so reset that. HSE06, also in our DFT code, ran on the whole cell at r²SCAN's structures. Its value is its difference from r²SCAN on 4×3, added to r²SCAN's. Taking that on 2×2 instead moves the energies and shifts that are given by up to 0.02 eV. For 3 of HSE06's sites our DFT code warned that a state with a gap or unpaired electrons might lie lower, which wasn't pursued. Band edges are the bulk crystal's in the same functional, placed in the cell by the potential at its atoms. For the lower density, only each region's lowest site, and any undistorted rival of a distorted one, were relaxed again by r²SCAN in a wider cell, with spin where they had it and values on 3×4. The meshes leave a change of under about 0.03 eV between the densities unresolved. A site has spin only where a moment is given. Nothing has spin–orbit coupling.", "check_against_measurements": "Too few measurements were found to check this method on compounds: r²SCAN missed 5 measured shifts of the barrier, all but one by hydrogen at an unknown density, by 0.06 eV (root mean square), against 0.14 eV for guessing no change. At contacts on Si and Ge the same method failed its checks of both segregation energies and shifts. No measurement tested a segregation or partition energy at a contact on a compound, which site is lowest, the barriers themselves, or any value in HSE06 or at the lower density.", "numerical_checks": "In 24 cases at contacts, r²SCAN single points in VASP came within 0.08 eV of our DFT code's for one segregation energy each and any shift, and a finer k-mesh moved those by up to 0.04 eV. A longer search found no lower site for that energy but for a form of Se in Si that only a dense sheet can take. A slab thinner by a fifth moved four dopants' energies at one contact by up to 0.07 eV from the semiconductor's interior and 0.13 eV from the metal's.", "limits": "This is one ordered interface at 0 K, with one dopant atom in each cell. It has no steps, dislocations, vacancies, clusters or second phases, which can dominate a real sample, and nothing tests whether so much of the dopant would dissolve.", "interface": "Calculated figures here are r²SCAN's, unless another method is named. Pt (fcc, space group Fm-3m, with a = 3.94 Å before straining) is laid with its (110) face on β-Ga₂O₃(100), and its [0 0 1] direction along the semiconductor's [0 1 −1]. The semiconductor has r²SCAN's own lattice, and the contact is strained to fit it, by −0.1% along that direction and −3.4% across it, with a shear strain of 1.7%. That leaves it under a mean compression of 3.7 GPa, which a relaxed film lacks. That stress raises a dopant's energy inside the contact by about 0.11 eV for each 5 Å³ that it adds, and does the opposite for one that shrinks the crystal. This orientation was picked because it fits a small cell, and needn't be the one in which a real film grows. The oxide ends in its (100)B cleavage, between layers of GaO₆ octahedra. The β-Ga₂O₃ ends in a plane of 6 O and 3 Ga. The next plane has 4 Pt, and the one over it 5 Pt. The bonds from the semiconductor to the contact, up to 1.2 times the sum of the covalent radii, are 2 Ga–Pt of 2.51 to 2.57 Å and 2 O–Pt of 2.21 to 2.24 Å. The slab has 22 Å of the semiconductor under 16 Å of the contact. The contact's far face is held on the strained crystal's sites, and is bare. The semiconductor's far face is bare too. The learned potential PET-MAD searched over where the contact begins and how the two lie, with single atoms of Pt added or removed, and r²SCAN relaxed 10 of its lowest structures. The lowest of those was taken. Short anneals with that potential then found no lower arrangement of the same atoms, and in r²SCAN another is only 0.09 eV higher. The search may have missed a lower structure, and kept only abrupt ones, so any mixing or further reaction of the two crystals is left out. The structure wasn't compared with a measured one.", "definitions": "The segregation energy is that of the cell with Zr on the lowest site found at the interface, less that with it on the lowest found in one side's interior, both in place of Ga. It is negative where the dopant prefers the interface, which reaches from about 4.5 Å under the boundary to 3.1 Å over it. The boundary is the height at which β-Ga₂O₃, below, meets Pt. The energies in sites count from that lowest site at the interface. Every cell is neutral and has one dopant, so in an interior too the dopants form a sheet. Its carriers can pass to the other side, 1 to 2 nm away, so that reference isn't a bulk crystal's at a set Fermi level. The shift is the doped cell's barrier for electrons less the clean cell's, from the electrostatic potential at the deep atoms of each side, so that it includes any band bending in the first 1 to 2 nm. The barrier for holes changes by as much the other way. A barrier lies between the Fermi level and a band edge of bulk β-Ga₂O₃, and is negative where the Fermi level is in that band. It wasn't tried in place of O or Pt or as an interstitial, where it may lie lower.", "warnings": ["Some of these results are doubtful; see the notes after them."], "dopant_density_in_1e14_per_cm2": 1.89, "segregation_energy_eV": {"from the interior of β-Ga₂O₃": {"r2SCAN": -1.64, "HSE06": -1.75}}, "electron_barrier_shift_eV": {"r2SCAN": -0.07, "HSE06": -0.12}, "lowest_site_at_the_interface": {"relaxed_in": "r2SCAN", "place": "the first atomic layer of β-Ga₂O₃", "sort": "in place of Ga", "height_over_the_boundary_A": -0.8, "neighbours": "5 O at 2.08 to 2.25 Å, 4 Pt at 2.81 to 3.41 Å and 2 Ga at 3.13 to 3.14 Å", "replaces_atom": 117, "moved_off_that_site_A": 0.5}, "barriers_eV": {"r2SCAN": {"clean": {"for electrons": 0.7, "for holes": 2.32}, "doped": {"for electrons": 0.63, "for holes": 2.39}}, "HSE06": {"clean": {"for electrons": 1.14, "for holes": 3.05}, "doped": {"for electrons": 1.02, "for holes": 3.17}}}, "at_a_lower_density_in_r2SCAN": {"dopant_density_in_1e14_per_cm2": 0.94, "segregation_energy_eV": {"from the interior of β-Ga₂O₃": -1.34}, "electron_barrier_shift_eV": -0.03, "neighbours_at_the_interface": "5 O at 2.08 to 2.22 Å, 4 Pt at 2.80 to 3.42 Å and 2 Ga at 3.13 to 3.14 Å"}, "sites": [{"relaxed_in": "r2SCAN", "place": "the interior of β-Ga₂O₃", "sort": "in place of Ga", "height_over_the_boundary_A": -11.0, "neighbours": "6 O at 2.02 to 2.19 Å", "replaces_atom": 82, "counts_as_the_interface": false, "energy_eV": {"r2SCAN": 1.64, "HSE06": 1.75}, "raises_the_upper_ends_levels_against_the_lowers_by_eV": {"r2SCAN": 0.99}}, {"relaxed_in": "r2SCAN", "place": "the sixth atomic layer of β-Ga₂O₃", "sort": "in place of Ga", "height_over_the_boundary_A": -7.1, "neighbours": "6 O at 2.01 to 2.18 Å", "replaces_atom": 67, "counts_as_the_interface": false, "energy_eV": {"r2SCAN": 1.37}, "raises_the_upper_ends_levels_against_the_lowers_by_eV": {"r2SCAN": 0.89}}, {"relaxed_in": "r2SCAN", "place": "the fourth atomic layer of β-Ga₂O₃", "sort": "in place of Ga", "height_over_the_boundary_A": -3.7, "neighbours": "6 O at 1.95 to 2.57 Å", "replaces_atom": 91, "moved_off_that_site_A": 0.5, "counts_as_the_interface": true, "energy_eV": {"r2SCAN": 1.23, "HSE06": 1.23}, "electron_barrier_shift_eV": {"r2SCAN": -0.6, "HSE06": -0.62}}, {"relaxed_in": "r2SCAN", "place": "the first atomic layer of β-Ga₂O₃", "sort": "in place of Ga", "height_over_the_boundary_A": -1.0, "neighbours": "5 O at 2.03 to 2.20 Å, 2 Pt at 2.57 to 3.47 Å and 4 Ga at 3.06 to 3.45 Å", "replaces_atom": 107, "counts_as_the_interface": true, "energy_eV": {"r2SCAN": 0.35}, "electron_barrier_shift_eV": {"r2SCAN": -0.21}}, {"relaxed_in": "r2SCAN", "place": "the first atomic layer of β-Ga₂O₃", "sort": "in place of Ga", "height_over_the_boundary_A": -1.0, "neighbours": "5 O at 2.02 to 2.22 Å and 1 Pt at 2.59 Å", "replaces_atom": 97, "counts_as_the_interface": true, "energy_eV": {"r2SCAN": 0.34}, "electron_barrier_shift_eV": {"r2SCAN": -0.22}}, {"relaxed_in": "r2SCAN", "place": "the first atomic layer of β-Ga₂O₃", "sort": "in place of Ga", "height_over_the_boundary_A": -0.8, "neighbours": "5 O at 2.08 to 2.25 Å, 4 Pt at 2.81 to 3.41 Å and 2 Ga at 3.13 to 3.14 Å", "replaces_atom": 117, "moved_off_that_site_A": 0.5, "counts_as_the_interface": true, "energy_eV": {"r2SCAN": 0.0, "HSE06": 0.0}, "electron_barrier_shift_eV": {"r2SCAN": -0.07, "HSE06": -0.12}}], "change_in_an_electrons_potential_energy": {"about": "In r²SCAN, with the dopant on that lowest site: the median over the other atoms in slices of 4 Å, against the deep atoms of β-Ga₂O₃.", "height_over_the_boundary_A": [-22, -18, -14, -10, -6, -2, 3, 6, 10, 14, 17], "eV": [0.01, 0.0, 0.0, 0.0, 0.0, -0.04, 0.07, 0.07, 0.07, 0.07, 0.07]}, "structures": {"about": "Cartesian positions in Å, both relaxed in r²SCAN. The doped one has the lowest site at the interface, and began from PET-MAD's relaxed structure. Atoms count from 1.", "cell": [[3.0385, 5.8078, 0.0], [-6.0771, 5.8078, 0.0], [0.0, 0.0, 52.7777]], "boundary_z": 29.53, "held_atoms": [1, 2, 3, 4, 5, 15, 21, 22, 23, 24, 25, 35, 41, 42, 43, 44, 45, 55, 146, 147, 154, 155, 162, 163, 170, 171, 178, 179], "clean": ["Ga -4.556 5.838 7.378", "Ga -3.037 8.734 6.769", "O 1.521 4.183 6.520", "O -4.556 7.484 6.500", "O -3.037 5.851 8.441", "Ga -1.518 8.745 9.680", "Ga -3.037 4.367 13.394", "Ga -3.037 5.756 10.394", "Ga -1.518 7.342 12.603", "O -1.518 4.558 10.515", "O -3.037 8.564 12.513", "O -1.518 7.134 10.597", "O -3.037 5.961 12.424", "O -1.518 4.407 14.431", "O -3.037 8.711 8.662", "Ga 0.001 7.266 15.564", "Ga -1.518 4.276 16.365", "O 0.001 3.068 16.438", "O 0.001 5.677 16.541", "O -1.518 7.226 14.532", "Ga 1.521 5.838 7.378", "Ga 0.001 2.927 6.769", "O -1.518 4.183 6.520", "O -1.518 1.676 6.500", "O 0.001 0.043 8.441", "Ga 1.521 2.938 9.681", "Ga -3.037 10.175 13.393", "Ga -3.037 11.564 10.393", "Ga -4.557 7.342 12.603", "O -4.556 4.558 10.515", "O 0.001 2.756 12.513", "O -4.557 7.134 10.597", "O 0.001 0.153 12.424", "O -4.557 4.407 14.430", "O 0.001 2.903 8.662", "Ga -3.037 7.266 15.564", "Ga -1.518 10.085 16.364", "O -3.038 3.069 16.437", "O -3.038 5.677 16.541", "O -4.557 7.225 14.532", "Ga -1.518 5.838 7.378", "Ga -3.037 2.927 6.769", "O -1.518 9.991 6.520", "O -1.518 7.484 6.500", "O 0.001 5.851 8.441", "Ga -1.518 2.938 9.680", "Ga 0.001 4.367 13.394", "Ga 0.001 5.756 10.393", "Ga -1.518 1.534 12.603", "O 1.521 4.558 10.515", "O 0.001 8.564 12.513", "O 1.521 7.134 10.597", "O 0.001 5.961 12.424", "O 1.520 4.407 14.430", "O -3.037 2.903 8.662", "Ga 0.001 1.458 15.564", "Ga 1.520 4.277 16.365", "O -3.037 8.877 16.438", "O -3.038 11.485 16.541", "O 1.520 7.225 14.532", "Ga -1.516 2.907 19.352", "Ga 0.001 5.895 18.541", "O -1.519 7.104 18.470", "O -1.518 4.493 18.367", "O 0.002 2.947 20.387", "Ga 1.518 5.801 21.506", "Ga 0.000 2.809 22.326", "O -4.555 7.414 22.386", "O 1.518 4.216 22.493", "O -0.001 5.762 20.473", "Ga -1.519 8.714 19.346", "Ga -3.037 5.894 18.542", "O -4.557 7.103 18.473", "O -4.557 4.494 18.366", "O -3.038 2.950 20.381", "Ga -1.518 5.803 21.511", "Ga 0.002 8.624 22.312", "O -1.521 1.603 22.384", "O -1.512 4.213 22.489", "O -3.036 5.761 20.475", "Ga 1.518 2.906 19.349", "Ga 0.000 0.086 18.541", "O 1.520 7.105 18.473", "O 1.519 4.493 18.366", "O -3.038 8.757 20.380", "Ga -4.557 5.805 21.506", "Ga -3.039 8.629 22.310", "O -1.519 7.416 22.386", "O -1.524 10.025 22.487", "O -3.038 11.568 20.474", "Ga -0.002 1.444 25.349", "Ga 1.520 4.437 24.492", "O 0.004 5.639 24.410", "O -0.003 3.023 24.335", "O -4.531 7.310 26.343", "Ga -3.029 10.162 27.439", "Ga -4.567 7.161 28.288", "O -3.023 6.002 28.331", "O -2.918 8.614 28.502", "O 1.510 4.321 26.436", "Ga 0.019 7.256 25.274", "Ga -1.518 4.432 24.492", "O -3.041 5.637 24.388", "O -3.030 3.036 24.308", "O 1.499 7.260 26.362", "Ga -0.010 4.328 27.466", "Ga -1.503 1.505 28.323", "O -0.014 0.153 28.293", "O 0.045 2.746 28.392", "O -1.526 4.319 26.429", "Ga -3.053 7.243 25.257", "Ga -4.558 4.437 24.487", "O -3.037 11.458 24.442", "O -3.043 8.849 24.312", "O -1.524 7.274 26.267", "Ga -3.038 4.339 27.496", "Ga -1.520 7.260 28.160", "O -0.150 5.887 28.484", "O -0.025 8.501 28.352", "O -1.503 10.119 26.419", "Pt 1.692 6.825 30.779", "Pt -1.130 3.354 31.913", "Pt -0.798 5.644 33.304", "Pt -0.521 8.005 34.770", "Pt -2.888 6.672 31.778", "Pt -2.609 9.100 33.295", "Pt -5.341 5.594 34.814", "Pt 1.003 2.103 30.693", "Pt 1.347 4.461 31.998", "Pt 1.608 6.848 33.508", "Pt -1.125 3.350 34.836", "Pt -0.675 5.655 30.659", "Pt -0.496 8.062 31.811", "Pt -3.225 4.473 33.263", "Pt -2.908 6.750 34.756", "Pt -2.682 9.071 30.649", "Pt -5.290 5.569 31.868", "Pt 1.063 2.080 33.438", "Pt 1.326 4.466 34.827", "Pt -3.241 4.480 36.268", "Pt -2.938 6.796 37.678", "Pt -2.635 9.108 39.098", "Pt -5.372 5.633 40.533", "Pt 1.005 2.157 41.961", "Pt 1.309 4.477 43.411", "Pt 1.612 6.800 44.847", "Pt -1.123 3.316 46.278", "Pt 1.018 2.122 36.237", "Pt 1.317 4.464 37.647", "Pt 1.620 6.792 39.092", "Pt -1.118 3.318 40.532", "Pt -0.814 5.632 41.973", "Pt -0.511 7.958 43.413", "Pt -3.250 4.477 44.847", "Pt -2.946 6.800 46.278", "Pt -0.813 5.670 36.193", "Pt -0.513 7.967 37.681", "Pt -3.245 4.479 39.132", "Pt -2.944 6.806 40.555", "Pt -2.641 9.127 41.977", "Pt -5.379 5.643 43.405", "Pt 1.004 2.154 44.847", "Pt 1.308 4.477 46.278", "Pt -2.626 9.086 36.190", "Pt -5.363 5.608 37.679", "Pt 1.007 2.152 39.084", "Pt 1.313 4.471 40.522", "Pt 1.617 6.794 41.957", "Pt -1.118 3.309 43.404", "Pt -0.819 5.638 44.847", "Pt -0.515 7.962 46.278", "Pt 1.619 6.815 36.281", "Pt -1.123 3.341 37.683", "Pt -0.814 5.650 39.095", "Pt -0.509 7.954 40.551", "Pt -3.246 4.476 41.978", "Pt -2.946 6.802 43.415", "Pt -2.642 9.123 44.847", "Pt -5.377 5.639 46.278"], "doped": ["Ga -4.556 5.838 7.305", "Ga -3.037 8.734 6.696", "O 1.521 4.183 6.447", "O -4.556 7.484 6.427", "O -3.037 5.851 8.368", "Ga -1.518 8.751 9.608", "Ga -3.044 4.378 13.333", "Ga -3.039 5.762 10.324", "Ga -1.524 7.352 12.537", "O -1.520 4.563 10.444", "O -3.043 8.574 12.450", "O -1.521 7.141 10.529", "O -3.042 5.969 12.357", "O -1.525 4.422 14.370", "O -3.037 8.711 8.589", "Ga -0.007 7.284 15.501", "Ga -1.528 4.295 16.307", "O -0.008 3.087 16.376", "O -0.009 5.698 16.484", "O -1.526 7.240 14.468", "Ga 1.521 5.838 7.305", "Ga 0.001 2.927 6.696", "O -1.518 4.183 6.447", "O -1.518 1.676 6.427", "O 0.001 0.043 8.367", "Ga 1.520 2.943 9.607", "Ga -3.044 10.185 13.333", "Ga -3.039 11.570 10.324", "Ga -4.562 7.352 12.537", "O -4.558 4.563 10.443", "O -0.005 2.766 12.450", "O -4.560 7.141 10.529", "O -0.003 0.161 12.357", "O -4.564 4.422 14.370", "O 0.001 2.903 8.589", "Ga -3.045 7.284 15.501", "Ga -1.527 10.103 16.308", "O -3.046 3.087 16.376", "O -3.048 5.698 16.484", "O -4.564 7.240 14.468", "Ga -1.518 5.838 7.305", "Ga -3.037 2.927 6.696", "O -1.518 9.991 6.447", "O -1.518 7.484 6.427", "O 0.001 5.851 8.367", "Ga -1.518 2.943 9.608", "Ga -0.006 4.378 13.332", "Ga -0.001 5.762 10.324", "Ga -1.524 1.544 12.537", "O 1.519 4.563 10.443", "O -0.005 8.574 12.450", "O 1.517 7.141 10.529", "O -0.003 5.969 12.357", "O 1.513 4.422 14.370", "O -3.037 2.903 8.589", "Ga -0.007 1.477 15.501", "Ga 1.511 4.295 16.307", "O -3.046 8.895 16.376", "O -3.048 11.506 16.484", "O 1.513 7.240 14.468", "Ga -1.533 2.932 19.301", "Ga -0.012 5.919 18.483", "O -1.532 7.130 18.421", "O -1.530 4.516 18.310", "O -0.014 2.979 20.335", "Ga 1.505 5.837 21.446", "Ga -0.018 2.841 22.272", "O -4.575 7.447 22.329", "O 1.502 4.255 22.443", "O -0.015 5.786 20.417", "Ga -1.533 8.740 19.303", "Ga -3.050 5.919 18.484", "O -4.570 7.130 18.420", "O -4.569 4.515 18.311", "O -3.051 2.978 20.336", "Ga -1.534 5.833 21.451", "Ga -0.015 8.647 22.275", "O -1.534 1.635 22.328", "O -1.538 4.250 22.442", "O -3.053 5.789 20.418", "Ga 1.507 2.932 19.302", "Ga -0.011 0.111 18.483", "O 1.507 7.129 18.421", "O 1.509 4.515 18.310", "O -3.052 8.787 20.338", "Ga -4.571 5.837 21.451", "Ga -3.052 8.647 22.277", "O -1.533 7.444 22.325", "O -1.534 10.061 22.441", "O -3.051 11.596 20.418", "Ga -0.022 1.494 25.280", "Ga 1.496 4.497 24.414", "O -0.030 5.706 24.376", "O -0.025 3.072 24.274", "O -4.564 7.346 26.305", "Ga -3.070 10.253 27.344", "Ga -4.652 7.237 28.249", "O -3.142 6.002 28.311", "O -3.058 8.768 28.459", "O 1.493 4.365 26.331", "Ga -0.045 7.303 25.301", "Ga -1.541 4.487 24.430", "O -3.053 5.700 24.376", "O -3.061 3.067 24.278", "O 1.486 7.307 26.316", "Ga -0.014 4.344 27.361", "Ga -1.468 1.558 28.271", "O -0.050 0.199 28.253", "O 0.014 2.793 28.301", "O -1.547 4.382 26.362", "Ga -3.032 7.297 25.292", "Ga -4.571 4.484 24.428", "O -3.052 11.504 24.381", "O -3.045 8.874 24.275", "O -1.541 7.319 26.385", "Ga -3.059 4.397 27.405", "Zr -1.544 7.316 28.631", "O -0.050 5.842 28.447", "O 0.057 8.613 28.337", "O -1.531 10.153 26.359", "Pt 1.787 6.789 30.743", "Pt -1.029 3.308 31.902", "Pt -0.719 5.612 33.291", "Pt -0.437 7.967 34.751", "Pt -2.797 6.618 31.730", "Pt -2.508 9.056 33.280", "Pt -5.260 5.562 34.814", "Pt 1.096 2.065 30.719", "Pt 1.437 4.428 32.012", "Pt 1.691 6.810 33.488", "Pt -1.046 3.319 34.827", "Pt -0.579 5.604 30.633", "Pt -0.402 8.034 31.754", "Pt -3.133 4.433 33.242", "Pt -2.827 6.716 34.740", "Pt -2.608 9.048 30.627", "Pt -5.210 5.544 31.885", "Pt 1.149 2.060 33.468", "Pt 1.405 4.440 34.834", "Pt -3.171 4.448 36.254", "Pt -2.881 6.769 37.674", "Pt -2.593 9.088 39.091", "Pt -5.344 5.619 40.527", "Pt 1.020 2.148 41.957", "Pt 1.315 4.473 43.409", "Pt 1.612 6.800 44.847", "Pt -1.123 3.316 46.278", "Pt 1.087 2.099 36.252", "Pt 1.372 4.448 37.649", "Pt 1.662 6.778 39.086", "Pt -1.090 3.306 40.529", "Pt -0.799 5.624 41.974", "Pt -0.506 7.955 43.414", "Pt -3.250 4.477 44.847", "Pt -2.946 6.800 46.278", "Pt -0.746 5.646 36.188", "Pt -0.458 7.945 37.677", "Pt -3.204 4.460 39.128", "Pt -2.916 6.792 40.554", "Pt -2.627 9.120 41.975", "Pt -5.374 5.640 43.405", "Pt 1.004 2.154 44.847", "Pt 1.308 4.477 46.278", "Pt -2.552 9.049 36.177", "Pt -5.306 5.581 37.669", "Pt 1.049 2.133 39.082", "Pt 1.341 4.460 40.520", "Pt 1.632 6.786 41.954", "Pt -1.112 3.304 43.404", "Pt -0.819 5.638 44.847", "Pt -0.515 7.962 46.278", "Pt 1.686 6.793 36.269", "Pt -1.070 3.322 37.678", "Pt -0.773 5.634 39.094", "Pt -0.483 7.944 40.553", "Pt -3.232 4.468 41.978", "Pt -2.941 6.799 43.415", "Pt -2.642 9.123 44.847", "Pt -5.377 5.639 46.278"]}, "notes_on_the_results": {"warnings": ["In r²SCAN a site about halfway to the interior of β-Ga₂O₃ differs from the like site there by −0.27 eV, so that reference depends on its depth or its neighbours.", "In r²SCAN the segregation energy from β-Ga₂O₃ changes by +0.30 eV at the lower density, so the main value isn't a lone dopant's."]}, "run_times": ["r²SCAN relaxation in our DFT code, 9 runs (179 atoms): 485 to 2,181 s each on 16 vCPUs (AMD EPYC, Intel Xeon).", "search of the dopant's sites with the learned potential PET-MAD (179 atoms): 430 s on 16 vCPUs (AMD EPYC).", "r²SCAN single point in our DFT code, 16 runs (179 atoms): 94 to 1,214 s each on 16 vCPUs (AMD EPYC).", "run in our DFT code that needed a larger machine, 2 runs (179 atoms): 658 to 716 s each on 16 vCPUs (AMD EPYC).", "r²SCAN single point in our DFT code, 6 runs (179 to 358 atoms): 459 to 1,487 s each on 32 vCPUs (AMD EPYC).", "HSE06 single point in our DFT code, 4 runs (179 atoms): 389 to 706 s each on 60 vCPUs (AMD EPYC, Intel Xeon).", "HSE06 single point in our DFT code, 4 runs (179 atoms): 272 to 411 s each on 32 vCPUs (AMD EPYC).", "r²SCAN relaxation in our DFT code, 4 runs (358 atoms): 986 to 1,755 s each on 32 vCPUs (AMD EPYC).", "r²SCAN band edges of a bulk crystal in our DFT code, 2 runs (10 atoms): 10 to 37 s each on 16 vCPUs (AMD EPYC).", "HSE06 band edges of a bulk crystal in our DFT code (10 atoms): 34 s on 16 vCPUs (AMD EPYC)."]}